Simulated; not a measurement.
{"formula": "Mg14GaSi", "space_group": "P-6m2", "property": "optical response and colour of a metal", "method": {"name": "r²SCAN", "program": "dft", "known_error": "In our tests on 21 metals, its reflectance near 633 nm missed the measured one by 4 percentage points in the median, but by 19 to 28 in copper, TiN and AuAl₂, and in an earlier test by 38 in VN."}, "notes": ["The spectrum is that of independent particles, without local fields or spin–orbit coupling. The free electrons' damping isn't calculated, but taken as 0.1 eV. The transitions between bands are smeared by 0.1 eV, and their lifetimes, which would smooth peaks and dips, are left out.", "A reflectance is a flat surface's at normal incidence, and the colour is that of its mirror reflection in daylight. They and ε are means over polarisations. The film is free-standing and has that mean ε, and the sunlight is AM1.5G. The sphere is far smaller than the wavelength, and a value for a range is a mean over photon energy.", "The lowest plasmon is taken as the first energy at which ε₁ rises through zero with an ε₂ under 2, or under 5 if that zero is sharp. The strongest peak of energy loss can lie far higher. Over 8 eV ε₁ often grazes zero, so the plasmon can be many eV wide, and another zero could have counted. Its energy hasn't been tested against measurement."], "caution": "The crystal's structure or ground state is in some doubt; see the notes after the results.", "structure": {"cell": {"a": 6.223, "c": 10.111}, "sites": [["Mg", "2g", 0, 0, 0.2496], ["Mg", "3j", 0.8333, 0.1667, 0], ["Mg", "3k", 0.8345, 0.1655, 0.5], ["Mg", "6n", 0.4973, 0.5027, 0.2527], ["Ga", "1c", "1/3", "2/3", 0], ["Si", "1d", "1/3", "2/3", 0.5]], "relaxed_in": "r²SCAN", "starting_structure": "a calculated one from the Alexandria database"}, "values": {"unscreened_plasma_energy_of_free_electrons_eV": 5.12, "least_unscreened_plasma_energy_over_polarisations_eV": 4.98, "polarisation_of_plasmon_and_onset": "none, as they are those of the mean ε", "lowest_plasmon_eV": 11.76, "interband_onset_eV": null, "reflectance_percent": {"450 nm": 86, "550 nm": 86, "633 nm": 86, "650 nm": 86}, "permittivity_at_633_nm": {"ε1": -34, "ε2": 19}, "interband_ε2": {"0.5 eV": 166, "0.75 eV": 104, "1 eV": 76, "1.25 eV": 53, "1.5 eV": 42, "2 eV": 17, "3 eV": 4.6, "5 eV": 0.83}, "plasmonic_quality_−ε1/ε2_at_633_nm": 1.8, "colour_CIELAB": {"L*": 94, "a*": 0, "b*": 0, "C*": 0}, "sunlight_absorbed_by_an_opaque_piece_percent": 15, "daylight_through_a_10_nm_film_percent": 17, "width_of_hyperbolic_range_eV": 0.0, "absorption_of_a_small_sphere_in_water_um2_per_um3": {"400 to 700 nm": 5.7, "700 to 1350 nm": 1.6}, "mean_interband_ε2_from_800_to_2500_nm": 80}, "ground_state": {"method": "r²SCAN", "program": "dft", "energy_above_hull_meV_per_atom": 84, "magnetic_order": "none"}, "notes_on_the_results": {"notes": ["The free electrons' plasma energy is 5.12 eV (5.0 across c and 5.4 along c). With the transitions between bands, the lowest plasmon lies at 11.76 eV, where the mean ε₁ rises through zero and ε₂, with the free electrons' part, is 0.07.", "The mean ε₂ of the transitions between bands is already over 1 at 0.3 eV, the lowest energy that is looked at, so no onset is given. But it falls under 1 higher up. Counting only energies below 5 eV, it stays there longest from 4.73 eV, and that stretch lasts up to 20 eV, as far as is looked. A clear window, in which it stays under 1 just above the plasmon, is looked for only where the plasmon lies under 5 eV.", "At 633 nm, depending on the polarisation, it reflects 85% across c and 88% along c, a contrast of 3 points.", "The absorption of a small sphere of it in water has no strong, clear peak between 0.5 and 5 eV, but rises to 180 μm² per μm³ by 5 eV. The sphere's plasmon needs ε₁ near −3.5 and a small ε₂.", "The remaining notes are on the crystal's structure and ground state.", "Learned potentials relaxed some other structures of this formula and put them higher, and DFT didn't calculate them, so one may still be lower."]}, "run_times": {"this_property": ["r²SCAN single point with independent-particle optics (16 atoms, 245 k-points, 181 bands, k·p interpolation between the k-points): 2.5 min on 4 vCPUs (Intel Xeon)."]}}